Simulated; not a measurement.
{"formula": "Ba6As3N", "space_group": "R-3", "property": "electric field gradients and quadrupole couplings", "method": {"name": "r²SCAN+rVV10", "program": "dft", "known_error": "In our tests on 74 crystals, 83 quadrupole couplings of various elements lay typically 10% from the measured ones, and within 25% four times in five, though small ones can be far off."}, "notes": ["The gradients are for atoms at rest. Vzz is the tensor's principal value of largest size. A coupling is the size of eQVzz/h, for the isotope's tabulated quadrupole moment Q (Stone, IAEA, INDC(NDS)-0833, 2021). A site's number counts its element's sites in the structure's order."], "caution": "Some of these results are doubtful; see the notes after them.", "structure": {"cell": {"a": 13.621, "c": 14.175}, "sites": [["Ba", "18f", 0.036, 0.1954, 0.3978], ["Ba", "18f", 0.0349, 0.1916, 0.904], ["As", "18f", 0.0524, 0.2723, 0.1765], ["N", "3a", 0, 0, 0], ["N", "3b", 0, 0, 0.5]], "relaxed_in": "r²SCAN+rVV10", "starting_structure": "a calculated one from the Alexandria database"}, "values": {"sites": {"Ba1": {"Vzz_1e21_V_per_m2": -11.1, "asymmetry": 0.54, "isotope": "137Ba", "quadrupole_coupling_size_MHz": 63.5, "highest_NQR_line_MHz": 33.2}, "Ba2": {"Vzz_1e21_V_per_m2": 17.0, "asymmetry": 0.99, "isotope": "137Ba", "quadrupole_coupling_size_MHz": 96.9, "highest_NQR_line_MHz": 55.8}, "As": {"Vzz_1e21_V_per_m2": 3.51, "asymmetry": 0.62, "Vzz_axis": "towards a neighbouring Ba", "isotope": "75As", "quadrupole_coupling_size_MHz": 26.4, "highest_NQR_line_MHz": 14.0}, "N1": {"Vzz_1e21_V_per_m2": 0.132, "asymmetry": 0.0, "isotope": "14N", "quadrupole_coupling_size_MHz": 0.065, "highest_NQR_line_MHz": 0.049}, "N2": {"Vzz_1e21_V_per_m2": 1.26, "asymmetry": 0.0, "isotope": "14N", "quadrupole_coupling_size_MHz": 0.624, "highest_NQR_line_MHz": 0.468}}}, "ground_state": {"method": "r²SCAN+rVV10", "program": "dft", "energy_above_hull_meV_per_atom": 90, "magnetic_order": "none"}, "notes_on_the_results": {"notes": ["By Löwdin's projections, As's p orbital along the axis of Vzz holds 1.33 electrons, and the two across it 1.35 each on average. These counts move charge from anions to cations, so they compare only between sites with like neighbours, and to about 0.03 electron. In our tests an imbalance of under 0.2 electron followed the gradient poorly.", "Where the asymmetry is near 1, Vzz's sign and axis say little.", "The remaining notes are on the crystal's structure and ground state.", "At its size, the gap in r²SCAN+rVV10 is typically 20 to 40% too narrow, by our tests, and can be under half the real one."]}, "run_times": {"this_property": ["r²SCAN+rVV10 single point with electric field gradients (20 atoms, 54 k-points): 16 s on 16 vCPUs (AMD EPYC).", "r²SCAN+rVV10 single point (20 atoms, 54 k-points): 25 s on 16 vCPUs (AMD EPYC).", "Together these used 11 vCPU-minutes."]}}